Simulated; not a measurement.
{"title": "SnH₂* → Sn* + H₂(g), bridging the two atoms of one dimer (Si and Si) on Si(001)-2×1", "sort": "elimination from an adsorbed fragment", "process": "epitaxy on Si from the vapour, or its doping, pretreatment or contamination", "equation": "SnH₂* → Sn* + H₂(g)", "surface": "Si(001)-2×1: rows of dimers, eight to a cell. It is clean but for the reacting site. The site is the two atoms of one dimer (Si and Si), which the group bridges. In the equation, * marks a group on the surface.", "series": [{"series": "elimination from an adsorbed fragment, as the reaction changes (crystal: Si; face: (001)-2×1; cover of the other sites: none; bridging the two atoms of one dimer (Si and Si))", "what_changes": "the reaction", "here": "SnH₂* → Sn* + H₂(g)"}, {"series": "elimination from an adsorbed fragment, as the crystal changes (reaction: SnH₂* → Sn* + H₂(g); face: (001)-2×1; cover of the other sites: none; site: the two atoms of one dimer, bridged)", "what_changes": "the crystal", "here": "Si, bridging the two atoms of one dimer (Si and Si)"}, {"series": "elimination from an adsorbed fragment, as the cover of the other sites changes (reaction: SnH₂* → Sn* + H₂(g); crystal: Si; face: (001)-2×1; bridging the two atoms of one dimer (Si and Si))", "what_changes": "the cover of the other sites", "here": "none"}, {"series": "elimination from an adsorbed fragment, as the site changes (reaction: SnH₂* → Sn* + H₂(g); crystal: Si; face: (001)-2×1; cover of the other sites: none)", "what_changes": "the site", "here": "bridging the two atoms of one dimer (Si and Si)"}, {"series": "elimination from an adsorbed fragment, as the top layers change (reaction: SnH₂* → Sn* + H₂(g); crystal: Si; face: (001)-2×1; cover of the other sites: none; site: the two atoms of one dimer, bridged)", "what_changes": "the top layers", "here": "the crystal's own, bridging the two atoms of one dimer (Si and Si)"}], "method": {"slab": "The slab has 7 atomic layers, and was built at the bulk's r²SCAN+rVV10 lattice constants. Its lowest two layers are held, as is the underside's ending of H. The top's reconstruction and cover were chosen, and weren't tested against others. For this record DFT relaxed all but the 64 held atoms of the slab's 147 (SnSi₁₁₂H₃₄), in a periodic cell of 15.37 by 15.37 Å at 90° (2.36 nm²) that is 25 Å high.", "dft": "Plane-wave PAW DFT in our DFT code, with a cutoff of 510 eV (around which the plane waves fade out), the single k-point (0.25, 0.25), Gaussian smearing of 0.02 eV and a dipole correction. Each gas is one molecule in a box, at the same cutoff. Structures were converged on r²SCAN+rVV10's own forces, to 0.03 eV/Å unless a doubt says otherwise, by our optimiser, in which a learned potential only chooses the next point. Each energy is then a single point with a search for lower electronic states, magnetic ones included. The values in HSE06-D3(BJ), rev-vdW-DF2 and RPBE are such single points on r²SCAN+rVV10's structures, and not those methods' own minima or saddles. RPBE has no dispersion term, so can put a state that dispersion binds, as it does a large adsorbed molecule, far too high.", "search": "Paths were searched with the potential PET-MAD (PET-MAD-S 1.6, learned from r²SCAN without spin), with D3(BJ) added. From 2 choices of reacting atoms it relaxed 240 poses with the bonds half made, tried to climb from 37 of them to saddles, and drove the bonds from 78 other starts, and found 0 paths. A path, or another reaction altogether, may exist.", "zero_point_terms": "They are harmonic, from the vibrations of 5 atoms at and around the reacting bonds, with all the others held. Each is for r²SCAN+rVV10's own states, and needn't suit a method whose value is between others.", "warnings": "The optimiser's points go through the program's interface for dynamics, which can warn of a trajectory's energy whenever the search jumps to an unrelated structure. A real change of electronic state at a given structure shows against its single point, and is then listed as a doubt."}, "known_errors": ["This sort of step hasn't been checked against measurements. Where 17 of our saddles' energies from the gas were set against experiments, mostly for small molecules on silicon and metals, r²SCAN+rVV10 was off by 0.38 eV on average (70% of their mean size), and too low in 16. On the same structures the error was 0.30 eV (55%) in rev-vdW-DF2, 0.28 eV (51%) in RPBE.", "In 94 random steps of this kind, a second search with two to four times the tries found a path more than 0.1 eV lower, or one with no barrier, in 6, where barriers averaged 1.0 eV. Six slower ones hadn't ended, and neither search can find a mechanism that wasn't among its routes.", "On our structures, mostly of non-metals, VASP's single points repeated 133 of r²SCAN+rVV10's barriers to 0.008 eV on average (1% of their mean size), and 159 reaction energies to 0.012 eV (1%). A finer k-mesh moved such values by under 0.01 eV on average (under 1%), and by 0.17 eV at most.", "Energies are electronic ones, extrapolated to no smearing, with no zero-point, thermal or entropy terms and no spin–orbit coupling. They hold for this slab and coverage, and the slab's size wasn't varied for this case."], "reacting_bonds": {"where_the_product's_search_began": "the group's H leaves with one of its own H atoms", "bonds_to_form": ["H146–H147"], "bonds_to_break": ["Sn145–H146", "Sn145–H147"]}, "outcome": "No path for this step was found, so the barrier is unknown. One search ended thus: “The search with the potential found no path.” The product is the lowest that a separate search with the potential found, relaxed by DFT.", "values": [{"quantity": "barrier", "definition": "No path was found.", "eV": null}, {"quantity": "reaction energy", "definition": "The energy of the products apart less that of the surface before the step. It's negative where the step releases energy. The surface after is the lowest of 2 relaxed forms.", "eV": {"r²SCAN+rVV10": 0.18, "HSE06-D3(BJ)": 0.22, "rev-vdW-DF2": -0.07, "RPBE": -0.17}, "agreement": "The slab's 3 methods with dispersion disagree on the sign, and span 0.29 eV, or 161% of r²SCAN+rVV10's value. RPBE, without dispersion, has the opposite sign to r²SCAN+rVV10.", "zero_point_term_to_add_eV": {"r²SCAN+rVV10": -0.08}}], "notes": ["HSE06-D3(BJ)'s values are less sure, since the program warned of the surface before the step and the surface after the step (dispersion reference change)."], "states": {"about": "All of these are r²SCAN+rVV10's, unless a key names another method. An atom's number is its place in the cell, and a bonded neighbour is any atom within about 1.3 times the sum of the covalent radii, which at a saddle can be a mere contact. Energies count from the surface before the step, with any arriving gas far away. Stiff vibrations are the harmonic ones above 1300 cm⁻¹, of the atoms around the reacting bonds alone. Bader's charges are left out where their basins were doubtful, and on a slab with covalent bonds between like atoms, where their signs can mislead. Löwdin's are on another scale, and are too positive by the electrons that their orbitals miss, as their mean shows. A slab's gap and edges are those of the whole thin slab at its k-points, surface states and underside included, so they aren't the material's own. Those points omit Γ, so they can overstate even the slab's gap, and serve only to compare states. Where a molecule has no bound empty level, its LUMO is a state of its box. The dipole is the whole cell's, and is positive where its positive end is on top.", "in_order": [{"state": "the surface before the step", "is": "a minimum", "energy_eV": 0.0, "lengths_Å": {"H146–H147": 2.83, "Sn145–H146": 1.71, "Sn145–H147": 1.71}, "stiff_vibrations_per_cm": [1896, 1919], "bonded_neighbours_Å": {"Sn145": "H147 1.71, H146 1.71, Si12 2.58, Si11 2.58", "H146": "Sn145 1.71", "H147": "Sn145 1.71"}, "loewdin_charges_e": {"Sn145": 0.43, "H146": -0.06, "H147": -0.06, "mean of all atoms": 0.04}, "gap_eV": {"r²SCAN+rVV10": 0.63, "HSE06-D3(BJ)": 1.01}, "band_edges_from_the_vacuum_eV": {"r²SCAN+rVV10": {"highest_filled": -5.21, "lowest_empty": -4.57}, "HSE06-D3(BJ)": {"highest_filled": -5.38, "lowest_empty": -4.36}}, "dipole_e_Å": -0.11}, {"state": "the surface after the step", "is": "a minimum", "bonded_neighbours_Å": {"Sn145": "Si12 2.65, Si11 2.78, Si8 3.13"}, "loewdin_charges_e": {"Sn145": 0.25, "mean of all atoms": 0.04}, "gap_eV": {"r²SCAN+rVV10": 0.32, "HSE06-D3(BJ)": 0.67}, "band_edges_from_the_vacuum_eV": {"r²SCAN+rVV10": {"highest_filled": -4.89, "lowest_empty": -4.57}, "HSE06-D3(BJ)": {"highest_filled": -5.02, "lowest_empty": -4.35}}, "dipole_e_Å": -0.1, "other_bonds_since_the_reactants": "Si8–Sn145 formed"}, {"state": "the leaving gas", "is": "a molecule of H₂", "lengths_Å": {"H146–H147": 0.74}, "stiff_vibrations_per_cm": [4434], "bonded_neighbours_Å": {"H146": "H147 0.74", "H147": "H146 0.74"}, "loewdin_charges_e": {"H146": 0.04, "H147": 0.04, "mean of all atoms": 0.04}, "homo_lumo_gap_eV": {"r²SCAN+rVV10": 10.91, "HSE06-D3(BJ)": 11.49}}]}, "structures": {"about": "Positions in Å of the reacting groups and the atoms that hold them, with the vacuum along +z. The slab is periodic in its plane, so two bonded atoms may be printed a cell apart. The minima and saddles are r²SCAN+rVV10's.", "the surface before the step": "Si8 10.94 3.84 15.25; Si11 8.46 7.69 14.95; Si12 10.88 7.69 14.88; Sn145 9.74 7.69 17.19; H146 9.66 9.10 18.14; H147 9.66 6.27 18.14", "the surface after the step": "Si8 10.82 4.02 15.17; Si11 8.49 7.52 15.08; Si12 10.91 7.66 14.90; Sn145 10.08 6.40 17.07"}, "run_times": ["relaxations with the learned potential PET-MAD and D3(BJ) (147 atoms): 19 s on 8 vCPUs (AMD EPYC).", "r²SCAN+rVV10 relaxation in our DFT code, with the learned potential PET-MAD choosing the steps, 4 runs (145 to 147 atoms): 58 to 176 s each on 16 vCPUs (AMD EPYC, Intel Xeon).", "r²SCAN+rVV10 single point in our DFT code, with a search for lower electronic states, 5 runs (145 to 147 atoms): 117 to 1,317 s each on 16 vCPUs (AMD EPYC, Intel Xeon).", "search for the step's paths with the learned potential PET-MAD and D3(BJ), 2 runs (147 atoms): 7,089 to 21,617 s each on 16 vCPUs (AMD EPYC).", "r²SCAN+rVV10 search for saddles and their ends in our DFT code, with the learned potential PET-MAD choosing the steps (147 atoms): 5,467 s on 16 vCPUs (AMD EPYC).", "search for the lowest product with the learned potential PET-MAD and D3(BJ) (147 atoms): 332 s on 16 vCPUs (AMD EPYC).", "r²SCAN+rVV10 relaxation of a molecule in our DFT code, with the learned potential PET-MAD choosing the steps (2 atoms): 23 s on 8 vCPUs (Intel Xeon).", "r²SCAN+rVV10 single point of a molecule in our DFT code, with a search for lower electronic states (2 atoms): 57 s on 8 vCPUs (Intel Xeon).", "rev-vdW-DF2 single point of a molecule in our DFT code, with a search for lower electronic states (2 atoms): 28 s on 8 vCPUs (Intel Xeon).", "RPBE single point of a molecule in our DFT code, with a search for lower electronic states (2 atoms): 19 s on 8 vCPUs (Intel Xeon).", "HSE06-D3(BJ) single point of a molecule in our DFT code, with a search for lower electronic states (2 atoms): 29 s on 8 vCPUs (Intel Xeon).", "rev-vdW-DF2 single point in our DFT code, with a search for lower electronic states, 2 runs (145 to 147 atoms): 92 to 243 s each on 16 vCPUs (AMD EPYC, Intel Xeon).", "RPBE single point in our DFT code, with a search for lower electronic states, 2 runs (145 to 147 atoms): 52 to 56 s each on 16 vCPUs (AMD EPYC).", "HSE06-D3(BJ) single point in our DFT code, with a search for lower electronic states (147 atoms): 884 s on 16 vCPUs (Intel Xeon).", "HSE06-D3(BJ) single point in our DFT code, with a search for lower electronic states (145 atoms): 21 s on one H100.", "r²SCAN+rVV10 force constants by finite differences in our DFT code, 2 runs (145 to 147 atoms): 205 to 352 s each on 16 vCPUs (AMD EPYC).", "r²SCAN+rVV10 force constants by finite differences in our DFT code (2 atoms): 65 s on 8 vCPUs (Intel Xeon)."]}